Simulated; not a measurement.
{"formula": "La4Pd2O", "space_group": "I4/mmm", "property": "optical response and colour of a metal", "method": {"name": "r²SCAN", "program": "dft", "known_error": "In our tests on 21 metals, its reflectance near 633 nm missed the measured one by 4 percentage points in the median, but by 19 to 28 in copper, TiN and AuAl₂, and in an earlier test by 38 in VN."}, "notes": ["The spectrum is that of independent particles, without local fields or spin–orbit coupling. The free electrons' damping isn't calculated, but taken as 0.1 eV. The transitions between bands are smeared by 0.1 eV, and their lifetimes, which would smooth peaks and dips, are left out.", "A reflectance is a flat surface's at normal incidence, and the colour is that of its mirror reflection in daylight. They and ε are means over polarisations. The film is free-standing and has that mean ε, and the sunlight is AM1.5G. The sphere is far smaller than the wavelength, and a value for a range is a mean over photon energy. The dip is the lowest clear local minimum from 390 to 750 nm, and its place is only rough.", "These are the figures of the magnetic order that is given, and can change much with that order. The plasma energy and colour can be far off if the moments are false. r²SCAN misplaces the f levels of La, so the transitions from or to them are unreliable.", "The lowest plasmon is taken as the first energy at which ε₁ rises through zero with an ε₂ under 2, or under 5 if that zero is sharp. The strongest peak of energy loss can lie far higher. Over 8 eV ε₁ often grazes zero, so the plasmon can be many eV wide, and another zero could have counted. Its energy hasn't been tested against measurement."], "caution": "The crystal's structure or ground state is in some doubt; see the notes after the results.", "structure": {"cell": {"a": 4.984, "c": 14.763}, "sites": [["La", "4c", 0, 0.5, 0], ["La", "4e", 0, 0, 0.1904], ["Pd", "4e", 0, 0, 0.3762], ["O", "2a", 0, 0, 0]], "relaxed_in": "r²SCAN", "starting_structure": "a calculated one from the Alexandria database"}, "values": {"unscreened_plasma_energy_of_free_electrons_eV": 2.76, "least_unscreened_plasma_energy_over_polarisations_eV": 1.71, "polarisation_of_plasmon_and_onset": "across c", "lowest_plasmon_eV": 11.49, "interband_onset_eV": null, "reflectance_percent": {"450 nm": 36, "550 nm": 49, "633 nm": 49, "650 nm": 50}, "permittivity_at_633_nm": {"ε1": 0.13, "ε2": 15}, "dip_in_reflectance": {"wavelength_nm": 410, "reflectance_percent": 32}, "interband_ε2": {"0.5 eV": 53, "0.75 eV": 31, "1 eV": 22, "1.25 eV": 16, "1.5 eV": 12, "2 eV": 14, "3 eV": 7.4, "5 eV": 6.4}, "colour_CIELAB": {"L*": 75, "a*": -4, "b*": 13, "C*": 13}, "sunlight_absorbed_by_an_opaque_piece_percent": 49, "daylight_through_a_10_nm_film_percent": 35, "width_of_hyperbolic_range_eV": 0.0, "absorption_of_a_small_sphere_in_water_um2_per_um3": {"400 to 700 nm": 23, "700 to 1350 nm": 8.6}, "mean_interband_ε2_from_800_to_2500_nm": 24}, "ground_state": {"method": "r²SCAN", "program": "dft", "energy_above_hull_meV_per_atom": 78, "magnetic_order": "ferromagnetic", "kind_of_order_is_decided_in_this_method": false}, "notes_on_the_results": {"notes": ["The free electrons' plasma energy is 2.76 eV (3.2 across c and 1.7 along c). The plasmon is given for light polarised across c, where the crystal conducts best. That polarisation's ε₁ first rises through zero at 1.55 eV, but with an ε₂ of 13 that is too damped to count as a plasmon. The lowest zero that is sharp, or has little loss, is the plasmon at 11.49 eV.", "Up to 8 eV, the mean ε₂ of the transitions between bands has a local peak of 10 at 3.3 eV. For light polarised across c, the ε₂ of the transitions between bands is already over 1 at 0.3 eV, the lowest energy that is looked at, so no onset is given. A clear window, in which it stays under 1 just above the plasmon, is looked for only where the plasmon lies under 5 eV.", "At 633 nm, by axis, ε is −2.2 + 13i across c and 4.7 + 17i along c. Depending on the polarisation, it reflects 51% across c and 47% along c, a contrast of 4 points.", "Between 0.5 and 5 eV, a small sphere of it in water absorbs with its most prominent peak at 2.64 eV, where its cross-section for each volume is 31 μm² per μm³ and ε is −0.82 + 6.9i for the polarisation that absorbs most. By 5 eV that cross-section has risen further, to 70. The sphere's plasmon needs ε₁ near −3.5 and a small ε₂.", "From 3.49 eV to 3.99 eV, ε₁ is negative for one polarisation and positive for another, and that is the widest of several such stretches. But to count as hyperbolic it has to be larger in size than ε₂ in both, and no such range is 0.05 eV wide. Within that stretch it comes nearest at 3.80 eV, where ε is 0.98 + 7.4i across c and −1.6 + 10i along c.", "The remaining notes are on the crystal's structure and ground state.", "The magnetic order is undecided, since the lowest states are too close to rank with confidence. DFT often gives a metal weak moments that the real one lacks, so this one's may not be real."]}, "run_times": {"this_property": ["r²SCAN single point with independent-particle optics (7 atoms, 512 k-points, 154 bands, k·p interpolation between the k-points, spin-polarised): 3.5 min on 4 vCPUs (Intel Xeon)."]}}